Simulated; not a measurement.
{"formula": "NaPaOSe2", "space_group": "Cmcm", "property": "effective masses", "method": {"name": "r²SCAN without spin–orbit coupling or phonons, as the bare bands' conductivity masses, averaged over each edge's carriers at 300 K", "program": "The DFT code and BoltzTraP2 26.3.1"}, "notes": ["A carrier's mass is the harmonic mean over directions.", "The distance to the next band is the least at one k-point, among the states within 0.1 eV of the edge.", "In reality an actinide's 5f bands are much changed by spin–orbit coupling and by correlation, which are left out, so the figures for any edge that is made of them are only a rough guide.", "Coordinates of k are in the reciprocal axes of the conventional cell.", "The remaining notes are on the crystal's structure and ground state.", "Few compounds of Pa have been made, so a missing competing phase is likelier than usual.", "The gap in r²SCAN is typically 20 to 30% too narrow, by our tests.", "With spin–orbit coupling a gap in r²SCAN is usually too narrow, so it needn't be nearer the real one than the gap without."], "caution": "Some of these results are doubtful; see the notes after them.", "structure": {"cell": {"a": 3.734, "b": 14.159, "c": 8.639}, "sites": [["Na", "4a", 0, 0, 0], ["Pa", "4c", 0, 0.2661, 0.25], ["O", "4c", 0, 0.8388, 0.25], ["Se", "8f", 0, 0.3519, 0.5596]], "relaxed_in": "r²SCAN", "starting_structure": "a calculated one from the Alexandria database"}, "values": {"electron_mass_mₑ": 6.2, "electron_masses_by_direction_mₑ": {"along c": 4.7, "along a": 6.6, "along b": 8.8}, "electron_density_of_states_mass_mₑ": 7.6, "effective_density_of_conduction_states_at_300_K_per_cm3": 5.3e+20, "conduction_bottom_at": "zone-boundary point k = (0, 1, 0)", "distance_to_the_next_conduction_band_eV": 0.0, "hole_mass_mₑ": 1.0, "hole_masses_by_direction_mₑ": {"along c": 0.42, "along a": 2.4, "along b": 5.0}, "hole_density_of_states_mass_mₑ": 1.6, "effective_density_of_valence_states_at_300_K_per_cm3": 4.9e+19, "valence_top_at": "zone-boundary point k = (0, 1, 0)", "distance_to_the_next_valence_band_eV": 0.18}, "ground_state": {"method": "r²SCAN", "program": "dft", "energy_above_hull_meV_per_atom": 45, "magnetic_order": "none"}, "notes_on_the_results": {"on_the_method": {"known_error": "We have no test on bands as narrow as its electrons', whose masses depend strongly on the functional, and whose real carriers often hop as small polarons."}}, "run_times": {"this_property": ["r²SCAN single point with band energies, 2 runs (10 atoms, 40 k-points): 16 s (bands at 1 k-point) and 20 s (bands at 64 k-points) on 4 vCPUs (Intel Xeon).", "r²SCAN single point with band energies, 4 runs (10 atoms, 40 k-points): from 12 s (bands at 250 k-points) to 26 s (bands at 320 k-points) on 16 vCPUs (Intel Xeon), summing to 80 s.", "BoltzTraP2, band interpolation and Boltzmann transport (10 atoms, 10 bands, 561 irreducible k-points): 8 s on 4 vCPUs (AMD EPYC).", "Together these used 24 vCPU-minutes."]}}